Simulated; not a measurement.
{"formula": "Ba2OI2", "space_group": "Ibam", "property": "electric field gradients and quadrupole couplings", "method": {"name": "r²SCAN+rVV10", "program": "dft", "known_error": "In our tests on 74 crystals, 83 quadrupole couplings of various elements lay typically 10% from the measured ones, and within 25% four times in five, though small ones can be far off."}, "notes": ["The gradients are for atoms at rest. Vzz is the tensor's principal value of largest size. A coupling is the size of eQVzz/h, for the isotope's tabulated quadrupole moment Q (Stone, IAEA, INDC(NDS)-0833, 2021).", "Spin–orbit coupling is left out, which can move the gradients at and beside I. In our tests it moved some heavy elements' by next to nothing, and Bi's in Bi₂Se₃ by over half.", "The remaining notes are on the crystal's structure and ground state.", "The gap in r²SCAN+rVV10 is typically 20 to 30% too narrow, by our tests.", "With spin–orbit coupling a gap in r²SCAN+rVV10 is usually too narrow, so it needn't be nearer the real one than the gap without."], "structure": {"cell": {"a": 7.445, "b": 14.012, "c": 6.794}, "sites": [["Ba", "8j", 0.174, 0.094, 0], ["O", "4a", 0, 0, 0.25], ["I", "8j", 0.1607, 0.3499, 0]], "relaxed_in": "r²SCAN+rVV10", "starting_structure": "a calculated one from the Materials Project"}, "values": {"sites": {"Ba": {"Vzz_1e21_V_per_m2": 16.9, "asymmetry": 0.39, "isotope": "137Ba", "quadrupole_coupling_size_MHz": 96.7, "highest_NQR_line_MHz": 49.5}, "O": {"Vzz_1e21_V_per_m2": -0.55, "asymmetry": 0.17, "isotope": "17O", "quadrupole_coupling_size_MHz": 0.343, "highest_NQR_line_MHz": 0.102}, "I": {"Vzz_1e21_V_per_m2": 6.24, "asymmetry": 0.54, "Vzz_axis": "at 23° to its shortest bond (to Ba)", "isotope": "127I", "quadrupole_coupling_size_MHz": 104, "highest_NQR_line_MHz": 29.6}}}, "ground_state": {"method": "r²SCAN+rVV10", "program": "dft", "energy_above_hull_meV_per_atom": 0, "magnetic_order": "none"}, "notes_on_the_results": {"notes": ["By Löwdin's projections, I's p orbital along the axis of Vzz holds 1.78 electrons, and the two across it 1.79 each on average. These counts move charge from anions to cations, so they compare only between sites with like neighbours, and to about 0.03 electron. In our tests an imbalance of under 0.2 electron followed the gradient poorly."]}, "run_times": {"this_property": ["r²SCAN+rVV10 single point with electric field gradients (10 atoms, 135 k-points): 25 s on 4 vCPUs (AMD EPYC).", "r²SCAN+rVV10 single point (10 atoms, 135 k-points): 31 s on 4 vCPUs (AMD EPYC).", "Together these used 3.7 vCPU-minutes."]}}